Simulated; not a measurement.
{"formula": "Cu2GaAlS4", "space_group": "I-42m", "property": "Pockels effect", "method": {"name": "r²SCAN perturbation theory for χ⁽²⁾, the Raman tensors, the Born charges and the vibrations at Γ, in a clamped cell at 0 K and at low optical frequency", "program": "The DFT code for χ⁽²⁾, the Raman tensors and the refractive indices for the vibrations, the Born charges and the clamped permittivity for the crystal's structure, with our own scripts for combining those by Veithen, Gonze and Ghosez's formula", "known_error": "In our tests on three crystals whose gaps in r²SCAN are under 1.5 eV, CdSe's r was 0.9 times the measured one, GaAs's 1.4 times, and CuCl's had the wrong sign."}, "notes": ["r is in Voigt's notation, with x, y and z along a, b and c. Symmetry gives the entries that aren't listed, and all change sign in the inverted crystal.", "Each largest value is over all polarisations of the light and directions of the field. The field's sense, which isn't given, is the one that makes r positive, and its parts' signs follow that.", "A field E changes the refractive index n by −n³rE/2.", "Copper's filled 3d levels lie too high in r²SCAN, which often makes the gap far too narrow, so the electrons' response may be several times too large.", "The remaining notes are on the crystal's structure and ground state.", "r²SCAN puts Cu's and Ag's filled d levels too high, so such a compound's gap is typically 0.6 to 1.1 eV too narrow, and can close."], "structure": {"cell": {"a": 5.249, "c": 10.704}, "sites": [["Cu", "4d", 0, 0.5, 0.25], ["Ga", "2a", 0, 0, 0], ["Al", "2b", 0, 0, 0.5], ["S", "8i", 0.2478, 0.2478, 0.3749]], "relaxed_in": "r²SCAN", "starting_structure": "a calculated one from the Alexandria database"}, "values": {"largest_r_pm_per_V": 0.67, "largest_n3r_pm_per_V": 11.6, "largest_n3r_over_the_permittivity_along_the_field_pm_per_V": 1.27, "of_the_largest_r": {"light_polarised": "at θ = 45° from z and φ = 45° from x", "field": "at θ = 85° from z and φ = −135° from x", "electrons_part_pm_per_V": -0.09, "ions_part_pm_per_V": 0.76, "clamped_permittivity_along_the_field": 9.11, "vibrations_that_give_most": [{"frequency_cm-1": 262, "part_pm_per_V": 0.91, "kinetic_energy": "77% on S and 18% on Cu"}, {"frequency_cm-1": 333, "part_pm_per_V": -0.41, "kinetic_energy": "78% on S and 20% on Ga"}, {"frequency_cm-1": 218, "part_pm_per_V": 0.41, "kinetic_energy": "38% on S, 28% on Ga, 18% on Al and 16% on Cu"}]}, "r_pm_per_V": {"r41": 0.67, "r63": -0.13}, "electrons_parts_pm_per_V": {"r41": -0.09, "r63": -0.1}, "ions_parts_pm_per_V": {"r41": 0.76, "r63": -0.03}, "refractive_indices_for_light_polarised": {"across c": 2.539, "along c": 2.628}}, "ground_state": {"method": "r²SCAN", "program": "dft", "energy_above_hull_meV_per_atom": 13, "magnetic_order": "none"}, "notes_on_the_results": {"notes": ["The electrons' response keeps r²SCAN's own gap, which is about 1.3 eV on its k-mesh, though a mesh can miss the band edges. The cell is clamped, as above its acoustic resonances, so the part that a piezoelectric strain adds is left out.", "The product n³r is largest for about the same light and field as r.", "The ratio of n³r to the clamped permittivity along the field is largest for about the same light and field as r.", "The structure was relaxed with older ones. The vibrations and the Born charges have the older ones too.", "The remaining notes are on the crystal's structure and ground state.", "Another structure of this formula, one from the Materials Project in space group I-4, lies 11 meV per atom below the crystal."]}, "run_times": {"this_property": ["r²SCAN DFPT Γ-point phonons, permittivity and Born charges with their ground state (8 atoms, 147 k-points, further k-points of its own for the field's response): 28 s on 16 vCPUs (AMD EPYC).", "r²SCAN DFPT Raman tensors and χ⁽²⁾ with their ground state (8 atoms, 5×5×5 k-mesh, further k-points of its own for the field's response): 3.0 min on 16 vCPUs (Intel Xeon).", "Together these used 56 vCPU-minutes."]}}